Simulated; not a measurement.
{"formula": "LiNO3", "space_group": "R-3c", "property": "a structure, formation energy and energy above competing phases from up to four learned potentials", "method": {"name": "a look by learned potentials, starting from the crystal as relaxed in r²SCAN", "program": "UPET 0.3.1; MACE 0.3.16; ASE 3.30", "run_in": "the learned potential PET-MAD", "as_run": ["Learned potentials relaxed the crystal again, with its symmetry kept, so the structure and all values here come from their relaxations and not from DFT's. They give no moments and no gap. This is PET-MAD's structure."], "in_general": "Up to four learned potentials, and not DFT, relax the crystal, its elements and its likeliest competing phases: PET-MAD 1.6 and PET-OMATPES, which learned r²SCAN, and PET-OMat and MACE-MPA-0, which learned PBE. The first that suits it gives the values. None has dispersion or tells magnetic orders apart. For nine in ten dense, nonmagnetic crystals, volume was within 1% of r²SCAN's, and energy above competing phases within 25 meV per atom. ASE relaxes each structure, and our own scripts compare their energies. A gas is taken as a solid, with a fixed correction to r²SCAN's gas in the potentials that learned that functional."}, "notes": ["potential | learned from | space group | volume (Å³ per atom) | formation energy (eV per atom) | height above the lowest mixture (meV per atom)", "Fixed settings of the potentials' relaxations of a crystal and its competing phases, unless a run says otherwise: BFGS moves the atoms and the cell together, in steps of up to 0.15 Å, until the forces are under 0.003 eV/Å or ten energies in a row lie within 0.04 meV per atom. It stops after 300 steps, or fewer in a cell of over 20 atoms, and has then settled only if its energy moved by under 2 meV per atom in the last fifth of those steps."], "structure": {"cell": {"a": 4.676, "c": 14.959}, "sites": [["Li", "6b", 0, 0, 0], ["N", "6a", 0, 0, 0.25], ["O", "18e", 0.2675, 0, 0.25]], "relaxed_in": "r²SCAN", "starting_structure": "a calculated one from the Materials Project"}, "values": {"volume_in_a_learned_potential_at_its_own_relaxed_structure_in_Å³_per_atom": 9.49, "formation_energy_in_a_learned_potential_at_its_own_relaxed_structures_in_eV_per_atom": -1.032, "energy_above_competing_phases_in_a_learned_potential_at_its_own_relaxed_structures_in_meV_per_atom": -269}, "notes_on_the_results": {"notes": ["Learned potentials relaxed the crystal again, with its symmetry kept, so the structure and all values here come from their relaxations and not from DFT's. They give no moments and no gap. This is PET-MAD's structure.", "Relaxed LiNO₃: space group R-3c, 10 atoms in the primitive cell, 9.49 Å³ per atom, 2.41 g/cm³", "{\"group\": \"R-3c\", \"cell\": {\"a\": 4.675, \"c\": 15.041}, \"sites\": [[\"Li\", \"6b\", 0, 0, 0], [\"N\", \"6a\", 0, 0, 0.25], [\"O\", \"18e\", 0.2675, 0, 0.25]]}", "Neighbours: Li has 6 O at 2.14 Å [LiO₆ octahedron]. N has 3 O at 1.25 Å. O has 1 N at 1.25 Å and 2 Li at 2.14 Å. The shortest Li–Li distance is 3.68 Å.", "PET-MAD | r²SCAN | R-3c | 9.49 | −1.032 | −269", "PET-OMATPES | r²SCAN | R-3c | 9.33 | −0.992 | −251", "PET-OMat | PBE | R-3c | 9.98 | −0.973 | −226", "MACE-MPA-0 | PBE | R-3c | 10.35 | −0.908 | −231", "Each potential's energies are on its own scale. It relaxed the elements too, and the listed phases that were likeliest to compete: 5 compounds of other formulas. In PET-MAD the energy above these competing phases is −269 meV per atom, which is the height above the mixture.", "In PET-MAD, PET-OMATPES and PET-OMat, the lowest mixture is 80% LiNO₂ (structure by analogy, space group P2_1/c) and 20% elemental O (based on a solid in space group C2/m), by atoms. In MACE-MPA-0, it is 80% LiNO₂ (from the Materials Project, space group Imm2) and 20% elemental O (based on a solid in space group Cmmm, relaxed from C2/m), by atoms.", "Relaxing the crystal took 12 steps in PET-MAD, 14 steps in PET-OMATPES (from PET-MAD's result), 14 steps in PET-OMat and 15 steps in MACE-MPA-0."]}, "run_times": {"this_calculation": ["The learned potentials MACE-MPA-0, PET-MAD, PET-OMat and PET-OMATPES, relaxation in each, 11 runs: from 17 s (10 atoms) to 55 s (16 atoms) on 4 vCPUs, summing to 6.2 min."]}}